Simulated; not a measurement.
{"formula": "NaIF4", "space_group": "I4/mcm", "property": "refractive index and optical absorption", "method": {"name": "r²SCAN by independent particles, moved to HSE06's gap, without excitons, local fields, phonons or spin–orbit coupling", "program": "dft", "known_error": "In our tests on 54 crystals with direct gaps over 1.2 eV, it missed the refractive index measured below the gap by 3% on average, while Abbe numbers were about a quarter too high, and absorption near the edge was often only half the measured."}, "notes": ["Local fields, which are strong in a molecule or a molecular ion, would lower the index most along its bonds, and can halve the birefringence. If p, d or f levels of I form a band edge, spin–orbit coupling mixes them, which can brighten a weak or forbidden transition, though not one that parity forbids, and can shrink the spread between polarisations.", "The onsets rest on HSE06's gap, which is too narrow in such halides, and leave out excitons, which lower a real edge and so take back part of that error. In our tests on five, that gap lay from 1.5 eV under the measured edge of absorption to 0.3 above it.", "Coordinates of k are in the reciprocal axes of the conventional cell.", "The remaining notes are on the crystal's structure and ground state.", "The gap of a halide in r²SCAN is typically 25 to 35% too narrow, by our tests.", "With spin–orbit coupling a gap in r²SCAN is usually too narrow, so it needn't be nearer the real one than the gap without."], "caution": "Some of these results are doubtful; see the notes after them.", "values": {"refractive_index_at_long_wavelengths": 1.66, "electronic_permittivity": 2.76, "refractive_index_at_589_nm": 1.69, "refractive_index_at_589_nm_by_polarisation": {"across c": 1.63, "along c": 1.8}, "birefringence_at_long_wavelengths": 0.162, "birefringence_at_589_nm": 0.171, "abbe_number": 31, "onset_of_direct_absorption_at_1_per_μm_eV": 4.48, "onset_above_band_gap_eV": 0.18, "onset_of_direct_absorption_at_10_per_μm_eV": 6.04, "direct_absorption_at_589_nm_per_μm": 0, "efficiency_of_an_ideal_solar_cell_0.5_μm_thick_by_direct_absorption_percent": 0.0}, "structure": {"cell": {"a": 5.896, "c": 10.838}, "sites": [["Na", "4a", 0, 0, 0.25], ["I", "4d", 0, 0.5, 0], ["F", "16l", 0.168, 0.668, 0.1379]], "relaxed_in": "r²SCAN", "starting_structure": "a calculated one, made by putting other elements into a structure from the Materials Project or the Crystallography Open Database and relaxing it with the learned potential PET-OMat"}, "ground_state": {"method": "r²SCAN", "program": "dft", "energy_above_hull_meV_per_atom": 36, "magnetic_order": "none"}, "notes_on_the_results": {"notes": ["Every transition is moved up by 1.04 eV, which makes the least direct gap 4.30 eV, as in HSE06. That is also its band gap.", "The transition across r²SCAN's least direct gap, at the zone-boundary point k = (0, 0, 1), is forbidden or nearly so: its Kane energy 2|p|²/m is under 0.01 eV. The first transition at that point whose mean Kane energy is 1 eV or more lies 1.69 eV higher.", "Some polarisation reaches 1 per μm at 4.47 eV, but from 4.98 to 5.97 eV none does, and only at 5.99 eV do they all. By axis, it is first reached at 4.47 eV across c and 5.97 eV along c. In between, the strongest absorption falls back to 0.04 per μm, at 5.90 eV.", "Up to 11 eV, the mean ε₂, smoothed by 0.1 eV, has peaks of 0.39 at 4.6 eV, 5.6 at 6.4 eV, 4.0 at 7.5 eV and 3.3 at 8.9 eV.", "Spin–orbit coupling, which is left out, narrows the least direct gap by 0.13 eV, and may move the onsets by as much.", "A weaker band lies below the main absorption, and the onset at 1 per μm may be either's."]}, "run_times": {"this_property": ["HSE06 single point with band energies (12 atoms, 32 k-points, bands at 2 k-points): 7 s on 16 vCPUs (AMD EPYC).", "r²SCAN single point with independent-particle optics (12 atoms, 5×5×5 k-mesh, 94 bands, k·p interpolation between the k-points): 52 s on 4 vCPUs (Intel Xeon).", "r²SCAN single point with independent-particle optics (12 atoms, 5×5×5 k-mesh, 1 k-point for the optics, 21 empty bands): 18 s on 4 vCPUs (Intel Xeon).", "Together these used 6.5 vCPU-minutes."]}}